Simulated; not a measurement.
{"series": "Wet etching of SiH(SiH₃)₂–SiH₃, with 6 further water molecules", "what_changes": "the etchant", "about": "These values are gathered from the members' own records, and the series may have further members that aren't given here. A pair of members is compared in the methods that have both. The methods disagree on it if two put it in opposite orders, each by more than any stated margin, and it's otherwise too close to tell if one is within that margin. Signs are counted likewise. A percentage is null where the mean size is within the margin. Agreement between methods doesn't show that they're right.", "quantities": [{"quantity": "the free-energy barrier at 25 °C, in kJ/mol, as the largest rise from the separate reactants, their complex or an intermediate", "methods_and_checks": ["Each cluster is a free molecule, whose name gives the bond that breaks after a dash, or as atoms 1 and 2 of its SMILES, and one step's rate isn't a film's etch rate. The functionals' values are def2-TZVPD single points by PySCF 2.15.1, in SMD water unless another continuum is named, on B3LYP-D4's structures, which a learned potential proposed, and with B3LYP-D4's vibrations. Any CCSD(T) is Psi4 1.11's DLPNO, with MP2's correction to the basis limit and ωB97M-V's solvation. The separate reactants are the cluster alone, and the etchant with its waters, each at 1 mol/L but for water, which is pure. Every method's barrier is along the path whose top is the lowest found by ωB97M-V, though it may start from a minimum beside that path, and every method's highest free energy is on that same path, which needn't be the lowest by the other methods. These calculations missed their check against measurements. ωB97M-V's barriers are 13 kJ/mol (17%) off on average for molecules in water, and order 49 of 53 clearly different pairs rightly, but its differences are about as far off as the measured ones are large. Against films' etch rates it's 27 kJ/mol (30%) off for Si, Ge and their compounds, and 44 (54%) too low for metals' oxides. It orders only 24 of 35 clear pairs of films rightly, and wrongly makes nitride faster than silica in dilute HF, and Ge slower than Si in H₂O₂.", {"for": ["OH⁻"], "about": "Water's own path also runs in such a bath, so a barrier above water's doesn't mean that this etchant slows the step."}, {"for": ["H₂O₂, as an oxidant", "HO₂⁻, as an oxidant"], "about": "In our oxidations by peroxides, ωB97M-V is on average 14 kJ/mol (about 12% of the barrier) above CCSD(T) at 100 highest saddles whose O–O is over 1.7 Å, by up to 49, but on average level with it at 292 shorter ones. So a barrier with a long O–O is probably too high, and its choice between two mechanisms with unlike O–O lengths is unreliable."}, {"for": ["H₂O₂, as an oxidant", "HO₂⁻, as an oxidant"], "about": "The products' complex is the lowest oxidised form that was found, which may lie further steps beyond the last saddle."}], "members": [{"member": "water", "note": "Associative.", "ωB97M-V": 140.2, "PBE0-D3(BJ)": 131.9, "r²SCAN-D4": 133.5, "LC-ωPBE-D3(BJ)": 149.5, "ωB97M-V in C-PCM": 149.9}, {"member": "OH⁻", "note": "Associative.", "ωB97M-V": 66.4, "PBE0-D3(BJ)": 69.4, "r²SCAN-D4": 72.4, "LC-ωPBE-D3(BJ)": 87.0, "ωB97M-V in C-PCM": 63.9}, {"member": "HF", "note": "Direct.", "ωB97M-V": 117.0, "PBE0-D3(BJ)": 128.0, "r²SCAN-D4": 123.0, "LC-ωPBE-D3(BJ)": 133.5, "ωB97M-V in C-PCM": 128.0}, {"member": "F⁻", "note": "Direct.", "ωB97M-V": 133.5, "PBE0-D3(BJ)": 137.0, "r²SCAN-D4": 134.8, "LC-ωPBE-D3(BJ)": 154.1, "ωB97M-V in C-PCM": 119.8}, {"member": "HF₂⁻", "note": "Associative. Its record lists a doubt.", "ωB97M-V": 123.8, "PBE0-D3(BJ)": 139.5, "r²SCAN-D4": 136.6, "LC-ωPBE-D3(BJ)": 144.3, "ωB97M-V in C-PCM": 127.5}, {"member": "H₂O₂, as an oxidant", "note": "Oxidation in several steps.", "ωB97M-V": 122.7, "PBE0-D3(BJ)": 107.7, "r²SCAN-D4": 80.7, "LC-ωPBE-D3(BJ)": 144.3, "ωB97M-V in C-PCM": 129.4}, {"member": "HO₂⁻, as an oxidant", "note": "Oxidation in several steps.", "ωB97M-V": 73.2, "PBE0-D3(BJ)": 63.1, "r²SCAN-D4": 48.4, "LC-ωPBE-D3(BJ)": 107.5, "ωB97M-V in C-PCM": 60.1}], "agreement": {"margin": 4.0, "all methods": {"on_each_member's_sign": {"agree": 7, "disagree": 0}, "on_each_pair's_order": {"agree": 11, "disagree": 7, "too_close_to_tell": 3}}, "PBE0-D3(BJ) against ωB97M-V": {"on_each_member's_sign": {"agree": 7, "disagree": 0}, "on_each_pair's_order": {"agree": 14, "disagree": 4, "too_close_to_tell": 3}, "mean_difference": -0.0286, "mean_absolute_difference_as_percent_of_the_mean_size": 8.6, "mean_absolute_difference_in_changes_between_members_as_percent_of_their_mean_size": 41.9}, "r²SCAN-D4 against ωB97M-V": {"on_each_member's_sign": {"agree": 7, "disagree": 0}, "on_each_pair's_order": {"agree": 15, "disagree": 2, "too_close_to_tell": 4}, "mean_difference": -6.77, "mean_absolute_difference_as_percent_of_the_mean_size": 12.8, "mean_absolute_difference_in_changes_between_members_as_percent_of_their_mean_size": 68.4}, "LC-ωPBE-D3(BJ) against ωB97M-V": {"on_each_member's_sign": {"agree": 7, "disagree": 0}, "on_each_pair's_order": {"agree": 19, "disagree": 1, "too_close_to_tell": 1}, "mean_difference": 20.5, "mean_absolute_difference_as_percent_of_the_mean_size": 18.5, "mean_absolute_difference_in_changes_between_members_as_percent_of_their_mean_size": 24.5}, "ωB97M-V in C-PCM against ωB97M-V": {"on_each_member's_sign": {"agree": 7, "disagree": 0}, "on_each_pair's_order": {"agree": 14, "disagree": 3, "too_close_to_tell": 4}, "mean_difference": 0.257, "mean_absolute_difference_as_percent_of_the_mean_size": 7.8, "mean_absolute_difference_in_changes_between_members_as_percent_of_their_mean_size": 37.0}}}, {"quantity": "the path's highest free energy above the separate reactants at 25 °C, in kJ/mol", "methods_and_checks": ["Each cluster is a free molecule, whose name gives the bond that breaks after a dash, or as atoms 1 and 2 of its SMILES, and one step's rate isn't a film's etch rate. The functionals' values are def2-TZVPD single points by PySCF 2.15.1, in SMD water unless another continuum is named, on B3LYP-D4's structures, which a learned potential proposed, and with B3LYP-D4's vibrations. Any CCSD(T) is Psi4 1.11's DLPNO, with MP2's correction to the basis limit and ωB97M-V's solvation. The separate reactants are the cluster alone, and the etchant with its waters, each at 1 mol/L but for water, which is pure. Every method's barrier is along the path whose top is the lowest found by ωB97M-V, though it may start from a minimum beside that path, and every method's highest free energy is on that same path, which needn't be the lowest by the other methods. These calculations missed their check against measurements. ωB97M-V's barriers are 13 kJ/mol (17%) off on average for molecules in water, and order 49 of 53 clearly different pairs rightly, but its differences are about as far off as the measured ones are large. Against films' etch rates it's 27 kJ/mol (30%) off for Si, Ge and their compounds, and 44 (54%) too low for metals' oxides. It orders only 24 of 35 clear pairs of films rightly, and wrongly makes nitride faster than silica in dilute HF, and Ge slower than Si in H₂O₂.", {"for": ["OH⁻"], "about": "Water's own path also runs in such a bath, so a barrier above water's doesn't mean that this etchant slows the step."}, {"for": ["H₂O₂, as an oxidant", "HO₂⁻, as an oxidant"], "about": "In our oxidations by peroxides, ωB97M-V is on average 14 kJ/mol (about 12% of the barrier) above CCSD(T) at 100 highest saddles whose O–O is over 1.7 Å, by up to 49, but on average level with it at 292 shorter ones. So a barrier with a long O–O is probably too high, and its choice between two mechanisms with unlike O–O lengths is unreliable."}, {"for": ["H₂O₂, as an oxidant", "HO₂⁻, as an oxidant"], "about": "The products' complex is the lowest oxidised form that was found, which may lie further steps beyond the last saddle."}], "members": [{"member": "water", "ωB97M-V": 140.2, "PBE0-D3(BJ)": 131.9, "r²SCAN-D4": 133.5, "LC-ωPBE-D3(BJ)": 149.5, "ωB97M-V in C-PCM": 149.9}, {"member": "OH⁻", "ωB97M-V": 66.4, "PBE0-D3(BJ)": 69.4, "r²SCAN-D4": 72.4, "LC-ωPBE-D3(BJ)": 87.0, "ωB97M-V in C-PCM": 63.9}, {"member": "HF", "ωB97M-V": 117.0, "PBE0-D3(BJ)": 128.0, "r²SCAN-D4": 123.0, "LC-ωPBE-D3(BJ)": 133.5, "ωB97M-V in C-PCM": 128.0}, {"member": "F⁻", "ωB97M-V": 133.5, "PBE0-D3(BJ)": 137.0, "r²SCAN-D4": 134.8, "LC-ωPBE-D3(BJ)": 154.1, "ωB97M-V in C-PCM": 119.8}, {"member": "HF₂⁻", "ωB97M-V": 123.8, "PBE0-D3(BJ)": 139.5, "r²SCAN-D4": 136.6, "LC-ωPBE-D3(BJ)": 144.3, "ωB97M-V in C-PCM": 127.5}, {"member": "H₂O₂, as an oxidant", "ωB97M-V": 122.7, "PBE0-D3(BJ)": 107.7, "r²SCAN-D4": 80.7, "LC-ωPBE-D3(BJ)": 144.3, "ωB97M-V in C-PCM": 129.4}, {"member": "HO₂⁻, as an oxidant", "ωB97M-V": 73.2, "PBE0-D3(BJ)": 63.1, "r²SCAN-D4": 48.4, "LC-ωPBE-D3(BJ)": 107.5, "ωB97M-V in C-PCM": 60.1}], "agreement": {"margin": 4.0, "all methods": {"on_each_member's_sign": {"agree": 7, "disagree": 0}, "on_each_pair's_order": {"agree": 11, "disagree": 7, "too_close_to_tell": 3}}, "PBE0-D3(BJ) against ωB97M-V": {"on_each_member's_sign": {"agree": 7, "disagree": 0}, "on_each_pair's_order": {"agree": 14, "disagree": 4, "too_close_to_tell": 3}, "mean_difference": -0.0286, "mean_absolute_difference_as_percent_of_the_mean_size": 8.6, "mean_absolute_difference_in_changes_between_members_as_percent_of_their_mean_size": 41.9}, "r²SCAN-D4 against ωB97M-V": {"on_each_member's_sign": {"agree": 7, "disagree": 0}, "on_each_pair's_order": {"agree": 15, "disagree": 2, "too_close_to_tell": 4}, "mean_difference": -6.77, "mean_absolute_difference_as_percent_of_the_mean_size": 12.8, "mean_absolute_difference_in_changes_between_members_as_percent_of_their_mean_size": 68.4}, "LC-ωPBE-D3(BJ) against ωB97M-V": {"on_each_member's_sign": {"agree": 7, "disagree": 0}, "on_each_pair's_order": {"agree": 19, "disagree": 1, "too_close_to_tell": 1}, "mean_difference": 20.5, "mean_absolute_difference_as_percent_of_the_mean_size": 18.5, "mean_absolute_difference_in_changes_between_members_as_percent_of_their_mean_size": 24.5}, "ωB97M-V in C-PCM against ωB97M-V": {"on_each_member's_sign": {"agree": 7, "disagree": 0}, "on_each_pair's_order": {"agree": 14, "disagree": 3, "too_close_to_tell": 4}, "mean_difference": 0.257, "mean_absolute_difference_as_percent_of_the_mean_size": 7.8, "mean_absolute_difference_in_changes_between_members_as_percent_of_their_mean_size": 37.0}}}, {"quantity": "the free energy of the whole reaction with the neutral reagent, between separate molecules with no explicit water at 25 °C, in kJ/mol", "methods_and_checks": ["Each cluster is a free molecule, whose name gives the bond that breaks after a dash, or as atoms 1 and 2 of its SMILES, and one step's rate isn't a film's etch rate. The functionals' values are def2-TZVPD single points by PySCF 2.15.1, in SMD water unless another continuum is named, on B3LYP-D4's structures, which a learned potential proposed, and with B3LYP-D4's vibrations. Any CCSD(T) is Psi4 1.11's DLPNO, with MP2's correction to the basis limit and ωB97M-V's solvation. The separate reactants are the cluster alone, and the etchant with its waters, each at 1 mol/L but for water, which is pure.", "Against eight measured equilibria, ωB97M-V's net reactions are 28 kJ/mol (109%) too favourable for the four in which HF replaces a borate's OH, and 6 (47%) off on average for the rest.", {"for": ["HF"], "about": "Against the NBS tables (Wagman et al., J. Phys. Chem. Ref. Data 11, Suppl. 2, 1982), ωB97M-V in SMD hydrates a lone HF 14 kJ/mol (43%) too weakly, and a water 4 kJ/mol (16%) too strongly, which by itself makes the side with HF too high."}], "members": [{"member": "water", "ωB97M-V": -60.4, "PBE0-D3(BJ)": -39.5, "r²SCAN-D4": -52.9, "LC-ωPBE-D3(BJ)": -45.9, "CCSD(T)": -53.1, "ωB97M-V in C-PCM": -64.4}, {"member": "HF", "ωB97M-V": -92.4, "PBE0-D3(BJ)": -68.5, "r²SCAN-D4": -85.0, "LC-ωPBE-D3(BJ)": -76.4, "CCSD(T)": -84.6, "ωB97M-V in C-PCM": -93.7}, {"member": "H₂O₂, as an oxidant", "ωB97M-V": -477.9, "PBE0-D3(BJ)": -451.6, "r²SCAN-D4": -464.6, "LC-ωPBE-D3(BJ)": -467.2, "CCSD(T)": -485.8, "ωB97M-V in C-PCM": -480.0}], "agreement": {"margin": 4.0, "all methods": {"on_each_member's_sign": {"agree": 3, "disagree": 0}, "on_each_pair's_order": {"agree": 3, "disagree": 0}}, "PBE0-D3(BJ) against ωB97M-V": {"on_each_member's_sign": {"agree": 3, "disagree": 0}, "on_each_pair's_order": {"agree": 3, "disagree": 0}, "mean_difference": 23.7, "mean_absolute_difference_as_percent_of_the_mean_size": 11.3, "mean_absolute_difference_in_changes_between_members_as_percent_of_their_mean_size": 1.3}, "r²SCAN-D4 against ωB97M-V": {"on_each_member's_sign": {"agree": 3, "disagree": 0}, "on_each_pair's_order": {"agree": 3, "disagree": 0}, "mean_difference": 9.4, "mean_absolute_difference_as_percent_of_the_mean_size": 4.5, "mean_absolute_difference_in_changes_between_members_as_percent_of_their_mean_size": 1.4}, "LC-ωPBE-D3(BJ) against ωB97M-V": {"on_each_member's_sign": {"agree": 3, "disagree": 0}, "on_each_pair's_order": {"agree": 3, "disagree": 0}, "mean_difference": 13.7, "mean_absolute_difference_as_percent_of_the_mean_size": 6.5, "mean_absolute_difference_in_changes_between_members_as_percent_of_their_mean_size": 1.3}, "CCSD(T) against ωB97M-V": {"on_each_member's_sign": {"agree": 3, "disagree": 0}, "on_each_pair's_order": {"agree": 3, "disagree": 0}, "mean_difference": 2.4, "mean_absolute_difference_as_percent_of_the_mean_size": 3.6, "mean_absolute_difference_in_changes_between_members_as_percent_of_their_mean_size": 3.8}, "ωB97M-V in C-PCM against ωB97M-V": {"on_each_member's_sign": {"agree": 3, "disagree": 0}, "on_each_pair's_order": {"agree": 3, "disagree": 0}, "mean_difference": -2.47, "mean_absolute_difference_as_percent_of_the_mean_size": 1.2, "mean_absolute_difference_in_changes_between_members_as_percent_of_their_mean_size": 0.6}}}]}